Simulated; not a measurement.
{"formula": "Sr2FeOsO6", "space_group": "Fm-3m", "property": "infrared spectrum", "method": {"name": "r²SCAN+U (U = 2.5 eV on Fe), from the harmonic vibrations at Γ and the Born charges, with those charges from Berry phases, and with the electronic permittivity in HSE06", "program": "dft", "known_error": "In our tests of r²SCAN on 200 measured infrared and Raman lines of 41 crystals, half of the frequencies were within 1.6% and nine in ten within 7%, soft ones worst, but no intensity was compared with a measurement; none of those tests was on a magnet."}, "notes": ["In our tests HSE06's electronic permittivity was 5% below the measured one in MnO, and 7 to 25% below PBEsol+U's in four oxides.", "By symmetry, the optical modes are A1g + Eg + 2T2g, seen in Raman spectra alone; 4T1u, seen in infrared spectra alone; and T1g + T2u, seen in neither.", "Only a few kinds of bond are examined in naming a mode's motion, so it may also stretch others.", "The magnetic order has less symmetry than the atoms, and the modes are averaged over its domains, so any splitting that it causes is left out.", "The lines are at their harmonic, transverse frequencies, and a negative one is imaginary. Stability away from Γ wasn't calculated. Intensities are areas, averaged over directions and for a mole of the formula as it's written. A relative one has the largest as 100, and is null where symmetry forbids the line. Only the main shares of the kinetic energy are given.", "The values leave out spin–orbit coupling.", "The remaining notes are on the crystal's structure and ground state.", "A real form can lie above another if it is made at high pressure or temperature. DFT can also misrank two forms, as r²SCAN puts rutile above anatase, and hcp Co above bcc.", "The magnetic orders were compared without spin–orbit coupling, which is strong on Os, and can change which is lowest.", "r²SCAN+U can choose the wrong magnetic order, or give one to a crystal that really has none."], "caution": "Some of these results are doubtful; see the notes after them.", "values": {"infrared_active_lines": 4, "strongest_line_cm-1": null, "as_calculated_for_the_unstable_structure": {"strongest_line_cm-1": 612, "its_intensity_km_per_mol": 6775, "total_intensity_km_per_mol": 14502, "highest_polar_longitudinal_frequency_cm-1": 780, "lines": [{"frequency_cm-1": -116, "symmetry": "T1g", "relative_intensity": null, "raman_active": false, "kinetic_energy": "O 100%"}, {"frequency_cm-1": 118, "symmetry": "T1u", "relative_intensity": 20, "raman_active": false, "kinetic_energy": "Sr 65%, Os 19%, O 16%"}, {"frequency_cm-1": 125, "symmetry": "T2g", "relative_intensity": null, "raman_active": true, "kinetic_energy": "Sr 99%"}, {"frequency_cm-1": 236, "symmetry": "T1u", "relative_intensity": 86, "raman_active": false, "kinetic_energy": "Fe 62%, O 36%"}, {"frequency_cm-1": 244, "symmetry": "T2u", "relative_intensity": null, "raman_active": false, "kinetic_energy": "O 100%"}, {"frequency_cm-1": 305, "symmetry": "T1u", "relative_intensity": 8, "raman_active": false, "kinetic_energy": "Os 40%, O 35%, Fe 26%"}, {"frequency_cm-1": 383, "symmetry": "T2g", "relative_intensity": null, "raman_active": true, "kinetic_energy": "O 99%"}, {"frequency_cm-1": 612, "symmetry": "T1u", "relative_intensity": 100, "raman_active": false, "kinetic_energy": "O 96%", "motion": "stretches Os–O and Fe–O"}, {"frequency_cm-1": 628, "symmetry": "Eg", "relative_intensity": null, "raman_active": true, "kinetic_energy": "O 100%", "motion": "stretches Os–O and Fe–O"}, {"frequency_cm-1": 814, "symmetry": "A1g", "relative_intensity": null, "raman_active": true, "kinetic_energy": "O 100%", "motion": "stretches Os–O and Fe–O"}]}}, "structure": {"cell": {"a": 7.88}, "sites": [["Sr", "8c", 0.25, 0.25, 0.25], ["Fe", "4a", 0, 0, 0], ["Os", "4b", 0.5, 0.5, 0.5], ["O", "24e", 0.2531, 0, 0]], "relaxed_in": "r²SCAN+U (U = 2.5 eV on Fe)", "starting_structure": "a calculated one from the Materials Project"}, "ground_state": {"method": "r²SCAN+U", "program": "dft", "energy_above_hull_meV_per_atom": 8, "magnetic_order": "antiferromagnetic"}, "notes_on_the_results": {"notes": ["The second strongest line, at 236 cm⁻¹, is 86% as strong as the strongest, so a small error could make them change places. No line or strength counts as a value, since the structure is unstable.", "The Born charges, as means over directions and each element's atoms, are 2.56 for Sr, 6.17 for Fe, 5.85 for Os and −2.86 for O. A line's dipole needn't follow from the mean Born charges, since their principal values run from −5.03 to −1.77 for O. A flat surface's strongest phonon polariton, at which the permittivity is −1, lies at 754 cm⁻¹.", "An imaginary frequency means that in r²SCAN+U the crystal would distort along that vibration. Moving the atoms along the vibration at 116i cm⁻¹ would lower the space group to I4/m, R-3 or C2/m, or further, depending on how its components are combined.", "The remaining notes are on the crystal's structure and ground state.", "The crystal lies 8 meV per atom above another structure of this formula, one from our own calculations in space group I4/m.", "In its magnetic order, a distortion strains the crystal by up to 0.8%, which is averaged out in the structure that is given.", "The crystal has moments on Os, which has no U, and in our tests on such compounds the gap in r²SCAN+U was typically a third of HSE06's."]}, "run_times": {"this_property": ["r²SCAN+U finite-difference Γ-point phonons with their ground state (20 atoms, 96 k-points, spin-polarised): 1.8 min on 16 vCPUs (AMD EPYC).", "r²SCAN+U single point with Berry-phase polarisation, 13 runs (20 atoms, 245 k-points, spin-polarised): 9 to 65 s each on 16 vCPUs (AMD EPYC), summing to 5.9 min.", "HSE06 single point (20 atoms, 36 k-points, spin-polarised): 28 s on 16 vCPUs (AMD EPYC).", "HSE06 DFPT permittivity and Born charges with their ground state (20 atoms, 36 k-points, further k-points of its own for the field's response, spin-polarised): 3.8 min on 32 vCPUs (AMD EPYC).", "Together these used 4.2 vCPU-hours."]}}